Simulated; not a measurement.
{"formula": "PtRhO4", "space_group": "Cmmm", "property": "relaxed structure and formation energy", "method": {"name": "r²SCAN", "program": "our DFT code", "known_error": "On oxides and halides in our tests, it missed measured formation enthalpies by 0.07 eV per atom and volumes by 1% on average. Its competing phases and elements may have used any of our builds. Put on one zero, their energies agreed within 0.13 meV per atom in nine of ten, but about one magnetic run in fifty ended in another state."}, "notes": ["A learned potential took the relaxation's first steps, and DFT finished it. No distortion of lower symmetry was looked for, except any that an order of spins or orbitals brings, so the crystal may be unstable against one.", "The values with spin–orbit coupling rest on a further run, with no atom moved and the spins started along c. All the others leave it out. In our tests on six compounds, our DFT code and VASP differed by 0.01 eV per atom on average in the coupling's effect on the formation energy.", "The hull is built from a list of measured and predicted phases of these elements, in the same method. Most of those were relaxed by a learned potential and then loosely by DFT, which in a few left the potential's cell as it was.", "In our tests the cohesive energies of 22 transition metals missed by 0.4 eV per atom on average, and a compound carries its elements' errors in proportion.", "The states at the Fermi level are averaged over about 0.1 eV.", "A label such as O1 counts that element's sites, in the structure's order.", "The formation energy is relative to fcc Pt, fcc Rh and O₂ molecules.", "Without a U, r²SCAN can turn an insulating oxide or halide with moments into a metal.", "The magnetic orders were compared without spin–orbit coupling, which is strong on Rh, and can change which is lowest.", "r²SCAN can give a metal moments that are too large, or that the real one lacks, and can choose the wrong order."], "caution": "Some of these results are doubtful; see the notes after them.", "values": {"formation_energy_eV_per_atom": -0.776, "energy_above_hull_meV_per_atom": 14, "cohesive_energy_eV_per_atom": 4.52, "band_gap_eV": 0.0, "states_at_fermi_level_per_eV_per_atom": 0.39, "unenhanced_sommerfeld_coefficient_mJ_per_K2_per_mol_of_atoms": 0.91, "density_g_per_cm3": 9.42, "volume_Å3_per_atom": 10.64, "magnetic_order": "ferromagnetic", "kind_of_order_is_decided_in_this_method": false, "net_moment_μB_per_formula_unit": 0.89, "formation_energy_with_spin_orbit_eV_per_atom": -0.796, "band_gap_with_spin_orbit_eV": 0.0, "states_at_fermi_level_with_spin_orbit_per_eV_per_atom": 0.4, "dimensions_of_bonding": 3, "is_polar": false, "nearest_neighbours_Å": {"Pt–O": 1.97, "Rh–O": 1.97}, "neighbours": {"Pt": "6 O (2 at 1.97 and 4 at 1.99 Å) [PtO₆ octahedron, angles 77 to 103°]", "Rh": "6 O (2 at 1.97 and 4 at 1.98 Å) [RhO₆ octahedron, angles 76 to 104°]", "O1": "1 Pt at 1.97 Å and 2 Rh at 1.98 Å", "O2": "1 Rh at 1.97 Å and 2 Pt at 1.99 Å"}, "shortest_distances_of_other_pairs_Å": {"Pt–Pt": 3.13, "Rh–Rh": 3.13, "Pt–Rh": 3.55}, "lowest_mixture_of_other_formulas": [{"formula": "PtO2", "space_group": "Pnnm", "share_of_atoms": 0.5, "formation_energy_eV_per_atom": -0.625, "structure_is_from": "the Materials Project"}, {"formula": "RhO2", "space_group": "P4_2/mnm", "share_of_atoms": 0.5, "formation_energy_eV_per_atom": -0.956, "structure_is_from": "the Materials Project"}], "energy_above_that_mixture_meV_per_atom": 14}, "structure": {"cell": {"a": 6.38, "b": 6.401, "c": 3.126}, "sites": [["Pt", "2a", 0, 0, 0], ["Rh", "2c", 0.5, 0, 0.5], ["O", "4g", 0.3087, 0, 0], ["O", "4j", 0, 0.1929, 0.5]], "relaxed_in": "r²SCAN", "before_relaxation": {"source": "a calculated one from the Open Quantum Materials Database", "space_group": "Cmmm", "cell": {"a": 6.381, "b": 6.429, "c": 3.156}, "sites": [["Pt", "2a", 0, 0, 0], ["Rh", "2c", 0.5, 0, 0.5], ["O", "4g", 0.3093, 0, 0], ["O", "4j", 0, 0.1928, 0.5]]}}, "notes_on_the_results": {"notes": ["Through its 6 O, Pt shares edges with 2 Pt, and corners with 8 Rh. Through its 6 O, Rh shares edges with 2 Rh, and corners with 8 Pt.", "Another structure of this formula, one from Alexandria in space group P2_1/c, lies 6 meV per atom below the crystal. That structure has a formation energy of −0.782 eV per atom and 10.5 Å³ per atom, and is listed with 12 atoms in its primitive cell. On its own mesh of k-points, that structure's gap is zero in r²SCAN (a full calculation may find another magnetic order, and a gap that differs by about 1 eV).", "The magnetic order is undecided, since the lowest states are too close to rank with confidence."]}, "run_times": {"relaxation_and_ground_state": ["The learned potential PET-MAD, first guess at the structure, which DFT may not use (6 atoms): 14 s on 4 vCPUs (AMD EPYC).", "Our DFT code, r²SCAN single point, 13 runs: from 5 s (6 atoms, 300 k-points, light settings) to 25 s (6 atoms, 1,440 k-points, spin-polarised) on 4 vCPUs (AMD EPYC), summing to 2.5 min.", "Our DFT code, r²SCAN single point, 5 runs (spin-polarised): from 6 s (6 atoms, 1,536 k-points) to 64 s (24 atoms, 384 k-points) on 16 vCPUs (AMD EPYC), summing to 1.8 min.", "Our DFT code, r²SCAN relaxation, 5 runs (spin-polarised): from 11 s (6 atoms, 576 k-points, 6 steps) to 1.9 min (24 atoms, 384 k-points, 11 steps) on 16 vCPUs (AMD EPYC), summing to 2.9 min.", "Our DFT code, r²SCAN single point with band energies (6 atoms, 1,536 k-points, bands at 526 k-points, spin-polarised): 13 s on 16 vCPUs (AMD EPYC).", "Our DFT code, r²SCAN single point with density of states (6 atoms, 441 k-points, 3,528-point k-mesh for the density of states, spin-polarised): 10 s on 16 vCPUs (AMD EPYC).", "Our DFT code, r²SCAN+SOC single point with density of states (6 atoms, 441 k-points, 3,528-point k-mesh for the density of states): 23 s on 16 vCPUs (AMD EPYC).", "Together these used 99 vCPU-minutes."]}}